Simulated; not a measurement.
{"formula": "Cu2Sn2Cl7", "space_group": "C2/m", "property": "magnetic ground state among collinear orders", "method": {"name": "r²SCAN+rVV10", "program": "dft", "known_error": "On insulators without a U in our tests, it told rightly whether a magnet has a net moment or is an antiferromagnet in 124 of 135, missed measured ordered moments by 0.4 μB on average, and gave an order to 9 of 22 that really have none. Its competing phases and elements may have used any of our builds. Put on one zero, their energies agreed within 0.13 meV per atom in nine of ten, but about one magnetic run in fifty ended in another state."}, "notes": ["The moments are spins alone, and a site's is that within a sphere whose radius is about 0.4 of its atom's shortest bond.", "A label such as Cl1 counts that element's sites, in the structure's order.", "The values with spin–orbit coupling rest on a further run, with no atom moved and the spins started along c. All the others leave it out.", "r²SCAN binds monovalent Cu in halides too weakly against divalent Cu and the metal, by 0.3 to 0.5 eV for each Cu atom in our tests against measurement. So it makes the real CuCl, CuBr and CuI unstable, and halides with less Cu too stable.", "Without a U, the gap in r²SCAN+rVV10 of a compound with moments on an open d shell can be several times too narrow."], "caution": "Some of these results are doubtful; see the notes after them.", "values": {"magnetic_order": "antiferromagnetic", "kind_of_order_is_decided_in_this_method": true, "net_moment_μB_per_formula_unit": 0.0, "site_moments_μB": {"Cu": [0.32, -0.32], "Cl1": [0.09, -0.09]}, "with_spin_orbit": {"sizes_of_spin_moments_μB": {"Cu": 0.32}}, "without_it_on_the_same_k_points": {"sizes_of_spin_moments_μB": {"Cu": 0.32}}, "list_of_orders": [{"order": "the ground state's order (spins opposed in none of the bridged Cu–Cu pairs at 4.48 Å, none of the other Cu–Cu pairs at 4.49 Å, none of the Cu–Cu pairs at 5.13 Å and all at 6.41 Å)", "energy_meV_per_magnetic_atom": -1.8}, {"order": "spins opposed in none of the bridged Cu–Cu pairs at 4.48 Å, all of the other Cu–Cu pairs at 4.49 Å, half of the Cu–Cu pairs at 5.13 Å and none at 6.41 Å", "energy_meV_per_magnetic_atom": -1.4}, {"order": "spins opposed in none of the bridged Cu–Cu pairs at 4.48 Å, none of the other Cu–Cu pairs at 4.49 Å, all of the Cu–Cu pairs at 5.13 Å and all at 6.41 Å", "energy_meV_per_magnetic_atom": -1.0}, {"order": "parallel spins", "energy_meV_per_magnetic_atom": 0}, {"order": "spins opposed in all of the bridged Cu–Cu pairs at 4.48 Å, all of the other Cu–Cu pairs at 4.49 Å, all of the Cu–Cu pairs at 5.13 Å and all at 6.41 Å (0.2 μB on Cu)", "energy_meV_per_magnetic_atom": 62}]}, "structure": {"cell": {"a": 8.874, "b": 10.186, "c": 6.405, "beta": 98.68}, "sites": [["Cu", "4i", 0.2433, 0, 0.4462], ["Sn", "4g", 0, 0.2833, 0], ["Cl", "2c", 0, 0, 0.5], ["Cl", "4i", 0.3685, 0, 0.7927], ["Cl", "8j", 0.2124, 0.3154, 0.7302]], "relaxed_in": "r²SCAN+rVV10", "starting_structure": "a calculated one from the Alexandria database"}, "ground_state": {"method": "r²SCAN+rVV10", "program": "dft", "energy_above_hull_meV_per_atom": 76}, "notes_on_the_results": {"notes": ["By their coarse meshes of k-points, the list's energies can be several meV off.", "The crystal's relaxation moved far from the starting structure.", "Spins are parallel out to 5.14 Å, and opposed in all of the Cu–Cu pairs at 6.41 Å and in all at 6.62 Å. The pairs that Cl bridges at over 140° are Cu–Cl–Cu at 4.47 Å (180°), all parallel.", "This is the lowest state found from 19 collinear starts. The list's distances and energies, per Cu, are from rougher runs with fewer k-points, on the structure relaxed from parallel spins. With the two compared states relaxed and with the full k-points, this state lies 1.8 meV per Cu below parallel spins. The list leaves out further states, from +0.1 up."]}}